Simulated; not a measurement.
{"formula": "YCo2RuGa4", "space_group": "R-3m", "property": "Mössbauer parameters", "of": {"nucleus": "99Ru"}, "method": {"name": "r²SCAN", "program": "dft", "known_error": "In our tests its isomer shifts missed 11 measured ones by 0.06 mm/s on average, of a range of 1.9."}, "notes": ["The parameters are for atoms at rest. Velocities are for the γ ray of 89.4 keV. The coupling is eQVzz, for the excited level's tabulated quadrupole moment Q of +231 mb (Stone, IAEA, INDC(NDS)-0833, 2021).", "The hyperfine field rests on the calculated magnetic order, leaves out its orbital and dipolar parts, which can be as large, and isn't given as a value. In our tests on two oxides, with parallel spins, it was 0.9 and 2.9 times the measured one.", "The isomer shift is against Ru metal, from the density at the nucleus by a straight line that is fitted to the measured shifts of 11 sites. Four of those are complex ions, which we calculated in salts of our own choice. We haven't compared this nucleus's calculated couplings with measured ones.", "The gradients are those of the magnetic state, whose order, uneven filling of the orbitals or slight distortion can give a site a gradient or an asymmetry that the structure's symmetry forbids.", "The remaining notes are on the crystal's structure and ground state.", "r²SCAN puts the magnetic metals Cr, Fe and Co too low in energy beside many of their compounds, so one that has been made can seem unstable, most of all where that element is among its competing phases.", "r²SCAN can give a metal moments that are too large, or that the real one lacks, and can choose the wrong order."], "caution": "The crystal's structure or ground state is in some doubt; see the notes after the results.", "values": {"sites": {"Ru": {"isomer_shift_mm_per_s": -0.51, "quadrupole_coupling_mm_per_s": -0.25, "Vzz_1e21_V_per_m2": -3.27, "asymmetry": 0.18, "Vzz_axis": "along c (towards a neighbouring Ga)", "contact_hyperfine_field_T": null}}}, "structure": {"cell": {"a": 4.06, "c": 26.07}, "sites": [["Y", "3a", 0, 0, 0], ["Co", "6c", 0, 0, 0.236], ["Ru", "3b", 0, 0, 0.5], ["Ga", "6c", 0, 0, 0.1304], ["Ga", "6c", 0, 0, 0.4033]], "relaxed_in": "r²SCAN", "starting_structure": "a calculated one from the Alexandria database"}, "ground_state": {"method": "r²SCAN", "program": "dft", "energy_above_hull_meV_per_atom": 114, "magnetic_order": "antiferromagnetic"}, "notes_on_the_results": {"notes": ["At Ru the calculation gives a contact hyperfine field of size 4.8 T.", "By Löwdin's projections, Ru's d orbitals hold 7.61 electrons, and dxy + dx²−y² − (dxz + dyz)/2 − dz² is +0.03, with z along the axis of Vzz. These counts move charge from anions to cations, so they compare only between sites with like neighbours, and to about 0.03 electron. A positive imbalance makes Vzz more positive, but uneven p orbitals, which aren't counted, often outweigh it.", "The remaining notes are on the crystal's structure and ground state.", "In its magnetic order, a distortion strains the crystal by up to 0.3%, which is averaged out in the structure that is given."]}, "run_times": {"this_property": ["r²SCAN single point with electric field gradients, 2 runs (16 atoms, spin-polarised): 67 s (360 k-points) and 1.7 min (770 k-points) on 16 vCPUs (AMD EPYC).", "r²SCAN single point (16 atoms, 400 k-points, spin-polarised): 2.0 min on 16 vCPUs (AMD EPYC).", "Together these used 78 vCPU-minutes."]}}